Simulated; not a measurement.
{"formula": "Rb3Na3CrBr8", "space_group": "C2/m", "property": "refractive index and optical absorption", "method": {"name": "r²SCAN+U+rVV10 by independent particles, moved to HSE06's gap, without excitons, local fields, phonons or spin–orbit coupling", "program": "dft", "known_error": "We have no test on magnets, and in our tests on 54 other crystals with direct gaps over 1.2 eV, it missed the refractive index measured below the gap by 3% on average."}, "notes": ["The onsets share the error of HSE06's gap. In our tests on 44 magnetic insulators of 3d metals, HSE06 missed the measured gap, mostly an edge of absorption, by 0.7 eV on average, and was usually too wide.", "Coordinates of k are in the reciprocal axes of the conventional cell.", "The remaining notes are on the crystal's structure and ground state.", "In our tests on five chlorides and bromides, the gap in r²SCAN with a U was up to 1.5 eV too narrow.", "r²SCAN+U+rVV10 can choose the wrong magnetic order, or give one to a crystal that really has none.", "With a U, an order of the d orbitals can distort a crystal far more than it really does."], "caution": "Some of these results are doubtful; see the notes after them.", "values": {"refractive_index_at_long_wavelengths": 1.64, "electronic_permittivity": 2.67, "refractive_index_at_589_nm": 1.66, "refractive_index_at_589_nm_by_polarisation": {"perpendicular to the bc plane": 1.64, "along b": 1.66, "along c": 1.67}, "birefringence_at_long_wavelengths": 0.025, "birefringence_at_589_nm": 0.026, "abbe_number": 35, "onset_of_direct_absorption_at_1_per_μm_eV": 3.05, "onset_above_band_gap_eV": 0.07, "onset_of_direct_absorption_at_10_per_μm_eV": 6.4, "direct_absorption_at_589_nm_per_μm": 0, "efficiency_of_an_ideal_solar_cell_0.5_μm_thick_by_direct_absorption_percent": 1.2}, "structure": {"cell": {"a": 14.99, "b": 8.49, "c": 9.246, "beta": 123.03}, "sites": [["Rb", "2a", 0, 0, 0], ["Rb", "4e", 0.25, 0.25, 0], ["Na", "2d", 0, 0.5, 0.5], ["Na", "4f", 0.25, 0.25, 0.5], ["Cr", "2c", 0, 0, 0.5], ["Br", "4i", 0.2434, 0, 0.715], ["Br", "4i", 0.2644, 0, 0.2912], ["Br", "8j", 0.0109, 0.219, 0.314]], "relaxed_in": "r²SCAN+U+rVV10 (U = 1 eV on Cr)", "starting_structure": "a calculated one from the Alexandria database"}, "ground_state": {"method": "r²SCAN+U+rVV10", "program": "dft", "energy_above_hull_meV_per_atom": 47, "magnetic_order": "ferromagnetic", "kind_of_order_is_decided_in_this_method": false}, "notes_on_the_results": {"notes": ["Every transition is moved up by 1.55 eV, which makes the least direct gap 3.04 eV, as in HSE06. The band gap in HSE06 is 2.98 eV, and without phonons nothing is absorbed between the two.", "The transition across r²SCAN+U+rVV10's least direct gap, at a point near k = (0.03, 0.45, 0.49), is weak: its Kane energy 2|p|²/m is 0.05 eV, as a mean over polarisations. No transition at that point up to 3.0 eV higher has a mean Kane energy of 1 eV.", "Some polarisation reaches 1 per μm at 3.04 eV, but from 3.22 to 4.80 eV none does, and only at 5.35 eV do they all. The first polarisation lies at 16° from a and the last at 47° from a, 31° apart. In between, the strongest absorption falls back to 0.00 per μm, at 3.48 eV.", "Up to 10 eV, the mean ε₂, smoothed by 0.1 eV, has peaks of 0.36 at 5.7 eV, 1.3 at 6.6 eV and 3.7 at 9.3 eV.", "Sunlight (AM1.5G) offers 2.0 mA/cm² above the band gap of 2.98 eV, of which a film 500 nm thick on a mirror, with no reflection at its front, absorbs 0.5 by direct transitions. With only the radiative loss of a perfect absorber with that gap, a film's efficiency would be 1.2%. That is as uncertain as the absorption near the edge.", "The shift exceeds the gap that it corrects, so the strength of the absorption near the edge is uncertain. Where that absorption is strong, the index is uncertain too, even at long wavelengths. In a magnet one shift for all transitions is crude, and those within an ion's own shell, which colour many such crystals, are missing.", "A weaker band lies below the main absorption, and the onset at 1 per μm may be either's.", "The remaining notes are on the crystal's structure and ground state.", "The crystal's relaxation began in space group R-3m with 15 atoms in the primitive cell, and didn't keep that symmetry.", "The magnetic order is undecided, since the lowest states are too close to rank with confidence. The spins lie 8.5 Å or more apart and hardly couple, so they would be paramagnetic at all but the lowest temperatures."]}, "run_times": {"this_property": ["HSE06 single point with band energies (15 atoms, 16 k-points, bands at 5 k-points, spin-polarised): 28 s on 16 vCPUs (AMD EPYC).", "r²SCAN+U+rVV10 single point with independent-particle optics (15 atoms, 96 k-points, 48-point k-mesh for the optics, 154 bands, k·p interpolation between the k-points, spin-polarised): 80 s on 16 vCPUs (Intel Xeon).", "r²SCAN+U+rVV10 single point with independent-particle optics (15 atoms, 96 k-points, 1 k-point for the optics, 30 empty bands, spin-polarised): 28 s on 16 vCPUs (AMD EPYC).", "Together these used 36 vCPU-minutes."]}}